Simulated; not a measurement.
{"formula": "VO2F", "space_group": "P3_1", "property": "orbital make-up of the electronic states", "method": {"name": "r²SCAN, with Löwdin's projections of the states", "program": "our DFT code", "known_error": "In our tests on 61 crystals, our DFT code and VASP agreed within 0.05 eV on a centre and 1 point on a share nine times in ten, but another choice of orbitals often changes a share by 10 to 60% of itself, and typically moves a centre by 0.1 eV, or by 0.3 for an early metal's d and 0.7 for a metal's p."}, "notes": ["Our DFT code projects the states on free atoms' orbitals, made orthogonal by Löwdin's method, and our own script averages over energy, so counts and shares are approximate.", "A shell's centre is the mean energy of the middle 80% of its filled states, over all its element's atoms, and its marks are the means around their 10% and 90% points. Its count includes its share of the bonds, so a formally empty shell has one too.", "What a shell has below the lowest energy that is counted, as in the 2s bands of N, O and F, is left out, so its count can be short.", "Energies are from the valence-band top, and states are counted down to −12 eV. A shell may have gaps between its marks, so its centre is a mean and needn't be a level. Weight in a distant band can pull a mark far out, and the centre too.", "The shares of the highest filled and the lowest empty state are means over any states that are degenerate with them. Those within 0.3 eV can differ, since a flatter band nearby can outweigh that state.", "The rest of the states lies in shells that aren't named, such as most elements' outer s, or in no orbital, as between the atoms. Most metals' empty p shells aren't projected on, so their neighbours' counts and shares take in part of that weight.", "The remaining notes are on the crystal's structure and ground state.", "In our tests on thirteen oxides of pentavalent V, the gap in r²SCAN was from 13% narrower than the measured one to 30% wider, and more often wider."], "values": {"filled_shells": {"V 3d": {"electrons_per_atom": 2.8, "centre_eV": -3.43, "lower_mark_eV": -5.0, "upper_mark_eV": -1.4}, "O 2p": {"electrons_per_atom": 4.6, "centre_eV": -2.28, "lower_mark_eV": -4.5, "upper_mark_eV": -0.4}, "F 2p": {"electrons_per_atom": 5.5, "centre_eV": -3.3, "lower_mark_eV": -5.2, "upper_mark_eV": -1.4}}, "shares_within_0.3_eV_of_the_valence_band_top_percent": {"O 2p": 89, "F 2p": 6, "V 3d": 4, "the rest": 1}, "shares_within_0.3_eV_of_the_conduction_band_bottom_percent": {"V 3d": 78, "O 2p": 16, "F 2p": 4, "the rest": 2}, "shares_of_the_highest_filled_state_percent": {"O 2p": 89, "F 2p": 6, "V 3d": 4, "the rest": 1}, "shares_of_the_lowest_empty_state_percent": {"V 3d": 80, "O 2p": 15, "F 2p": 3, "the rest": 2}}, "structure": {"cell": {"a": 5.155, "c": 12.752}, "sites": [["V", "3a", 0.0075, 0.3829, 0], ["V", "3a", 0.0279, 0.2927, 0.5003], ["O", "3a", 0.0132, 0.7699, 0.2556], ["O", "3a", 0.0939, 0.0879, 0.0899], ["O", "3a", 0.2334, 0.654, 0.0848], ["O", "3a", 0.4457, 0.3372, 0.2544], ["F", "3a", 0.0939, 0.6848, 0.585], ["F", "3a", 0.5584, 0.3276, 0.7543]], "relaxed_in": "r²SCAN", "starting_structure": "a calculated one from the Materials Project"}, "ground_state": {"method": "r²SCAN", "program": "our DFT code", "energy_above_hull_meV_per_atom": 16, "magnetic_order": "none"}, "notes_on_the_results": {"notes": ["The remaining notes are on the crystal's structure and ground state.", "Another structure of this formula, one from the Materials Project in space group Cc, lies 12 meV per atom below the crystal."]}, "run_times": {"this_property": ["Our DFT code, r²SCAN single point with density of states (24 atoms, 108 k-points, 845-point k-mesh for the density of states): 96 s on 16 vCPUs (Intel Xeon)."]}}